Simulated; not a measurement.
{"formula": "Fr2TlBiI6", "space_group": "Fm-3m", "property": "refractive index and optical absorption", "method": {"name": "r²SCAN with spin–orbit coupling, by independent particles, with the shift that would give HSE06's gap without the coupling, and without excitons, local fields or phonons", "program": "dft"}, "notes": ["Optical spectrum by independent particles, in the DFT code with r²SCAN and spin–orbit coupling, on the structure that r²SCAN+rVV10 relaxed, without excitons, local fields or phonons. Each transition is smeared by 0.1 eV, which limits how well an onset is placed.", "The remaining notes are on the crystal's structure and ground state.", "Nearly all the compounds of Fr from which the hull is built are copies of like elements' compounds, so a missing competing phase is likelier than usual.", "The ground state's two gaps alone don't show whether spin–orbit coupling has inverted the bands.", "Without spin–orbit coupling, the gap in r²SCAN+rVV10 of a compound of Pb, Bi or Po can be far wider than the real one, as it is in PbTe and Bi₂Te₃.", "With spin–orbit coupling a gap in r²SCAN+rVV10 is usually too narrow, unless the bands are inverted, so it needn't be nearer the real one than the gap without."], "caution": "Some of these results are doubtful; see the notes after them.", "structure": {"cell": {"a": 12.564}, "sites": [["Fr", "8c", 0.25, 0.25, 0.25], ["Tl", "4a", 0, 0, 0], ["Bi", "4b", 0.5, 0.5, 0.5], ["I", "24e", 0.2572, 0, 0]], "relaxed_in": "r²SCAN+rVV10", "starting_structure": "a guess, made by putting other elements into another crystal's structure, with its cell estimated from like compounds, by learned potentials and a fit to DFT's volumes"}, "values": {"refractive_index_at_589_nm": null, "onset_of_direct_absorption_at_1_per_μm_eV": null}, "ground_state": {"method": "r²SCAN+rVV10", "program": "dft", "energy_above_hull_meV_per_atom": 38, "magnetic_order": "none"}, "notes_on_the_results": {"notes": ["Since the unshifted direct gap with the coupling is so narrow, none of the figures in these notes is given as a value.", "Every transition is moved up by 0.15 eV, which without the coupling would make the least direct gap 1.49 eV, as in HSE06. The coupling narrows r²SCAN's least direct gap by 1.25 eV, to 0.09 eV, which the shift makes 0.24 eV. It narrows r²SCAN's band gap by 1.25 eV, and the same change turns the 1.49 eV in HSE06 into 0.24 eV.", "Averaged over polarisations, absorption reaches 1 per μm (10⁴ cm⁻¹) at 0.24 eV, which is at the band gap of 0.24 eV, and 10 per μm at 1.45 eV. At 589 nm (2.10 eV) it is 20 per μm.", "Up to 7 eV, the mean ε₂, smoothed by 0.1 eV, has peaks of 6.1 at 2.4 eV and 4.9 at 3.4 eV.", "With the ions held, the mean permittivity is 10.52 in the static limit, for a long-wave index of 3.24. At 589 nm the refractive index is 2.86. That photon's energy lies above the direct gap, so the index there is the real part of a complex one, and can change fast with the wavelength. The index doesn't rise from 656 nm to 486, where it is 2.55 and 2.27, so it has no Abbe number.", "Sunlight (AM1.5G) offers 69.0 mA/cm² above the band gap of 0.24 eV, of which a film 500 nm thick on a mirror, with no reflection at its front, absorbs 63.0. With only the radiative loss of a perfect absorber with that gap, the film's efficiency would be 2.4%.", "Without the coupling, by the same functional and shift, absorption would reach 1 per μm at 1.54 eV, which is 0.05 eV above its band gap of 1.49 eV; at 589 nm the absorption would be 7.4 per μm and the index 3.04; the film's efficiency would be 30.0%.", "The shift exceeds the unshifted direct gap with the coupling, so the strength of the absorption near the edge is uncertain. With the coupling the unshifted direct gap is under 0.15 eV. In this sum one k-point at so narrow a gap stands for its whole cell of the mesh, or is missed, so the absorption near the edge and the permittivity can be out several times over."], "on_the_method": {"known_error": "Our tests don't cover a spectrum that fails its checks."}}, "run_times": {"this_property": ["r²SCAN single point, 2 runs (10 atoms): 9 s (3×3×3 k-mesh) and 19 s (5×5×5 k-mesh) on 4 vCPUs (Intel Xeon).", "r²SCAN single point with band energies, 2 runs (10 atoms, 3×3×3 k-mesh): 15 s (bands at 2 k-points) and 29 s (bands at 22 k-points) on 4 vCPUs (Intel Xeon).", "HSE06 single point with band energies (10 atoms, 3×3×3 k-mesh, bands at 1 k-point): 18 s on 32 vCPUs (Intel Xeon).", "r²SCAN+SOC single point with band energies (10 atoms, 3×3×3 k-mesh, with a search for the band edges over many further k-points): 3.5 min on 16 vCPUs (Intel Xeon).", "r²SCAN+SOC ground state and band symmetries (10 atoms, 4×4×4 k-mesh): 3.4 min on 16 vCPUs (Intel Xeon).", "r²SCAN+SOC single point with independent-particle optics (10 atoms, 4×4×4 k-mesh, 16×16×16 k-mesh for the optics, 162 empty bands): 47 min on 32 vCPUs (Intel Xeon).", "r²SCAN single point with independent-particle optics (10 atoms, 4×4×4 k-mesh, 16×16×16 k-mesh for the optics, 81 empty bands): 3.4 min on 16 vCPUs (Intel Xeon).", "r²SCAN single point with independent-particle optics (10 atoms, 4×4×4 k-mesh, 81 empty bands, k·p interpolation between the k-points): 4.8 min on 4 vCPUs (Intel Xeon).", "Together these used 28 vCPU-hours."]}}